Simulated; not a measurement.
{"material": "amorphous Be₀.₇Sr₀.₃O₁ on GaN", "family": "amorphous insulators on GaN and silicon carbide", "design": {"channel": "GaN", "host": "Be", "guest": "Sr", "share": 0.3, "nitrogen": 0}, "what": "one periodic stack of amorphous Be₀.₇Sr₀.₃O₁ and GaN(0001), with two interfaces", "formula": "Be49Ga120Sr21H18N120O79", "method": "Quenched from the melt with the learned potential PET-MAD, and partly relaxed in r²SCAN with the channel's inner planes held. The barriers use this stack's line-up, HSE06 edges for the channel, and dielectric-dependent PBE0 edges for the vibrating glass. The channel is two mirrored halves, whose backs are capped with hydrogen and face each other across a gap.", "check_against_measurements": {"summary": "Barriers for holes were compared with 18 photoemission values from three groups, mostly of simple oxides on GaN. A change of insulator within one group's values was 0.63 eV off, against 1.03 eV for predicting no change, but among the metal oxides alone it was hardly better than predicting no change. Barriers for electrons failed the same check (1.6 eV off, no better than no change), and oxynitrides, the interface's own dipole and the other properties are unchecked.", "properties": {"barrier for holes": {"bar": "missed, with an error in a change of 0.63 eV, where 0.5 was allowed and predicting no change gives 1.03", "least_change_taken_as_resolved": "0.65 eV"}}, "failed": {"barrier for electrons": "an error in a change of 1.63 eV, against a bar of 0.50 and 1.60 for predicting no change"}}, "known_limit": "Against 12 measured cases on GaN and SiC, ten of this method's conduction edges were within about 0.8 eV, as often high as low. MgO's was about 3 eV too low, and that of an oxide of Al and Ti 1.5 eV too high. So a change in the barrier for electrons between insulators was no better than predicting none.", "caveats": ["By our own rule, a cell is partly crystallised if its cations' strongest Bragg peak is over half a perfect crystal's. Glassy ones have 0.15 to 0.4 of it, and some lie between.", "The hybrid's gaps of these glasses can miss those of real films by about 2 eV either way. Silica's is 9.9 eV against a measured 8.9 (Afanas'ev and Stesmans, 2000), and MgO's barriers on GaN are 2.3 eV for holes and 0.1 for electrons, against a measured 1.2 and 2.8 (Supardan and colleagues, 2019)."], "quench_ps": 13.8, "partly_crystallised": false, "strongest_bragg_peak_of_the_cations": 0.126, "barriers_ev": {"electrons": 1.897, "holes": 1.523}, "r2scan_gap_at_one_k_point_ev": 1.107, "largest_force_left_ev_angstrom": 0.132, "structure_from_learned_potential": {"lattice_angstrom": [[9.567, 5.524, 0.0], [-9.567, 5.524, 0.0], [0.0, 0.0, 47.644]], "sites_fractional": [["Ga", 0.0082, 0.5, 0.5891], ["Ga", 0.1738, 0.8276, 0.5906], ["Ga", 0.0145, 0.0032, 0.5894], ["Ga", 0.1741, 0.3296, 0.5867], ["Ga", 0.3396, 0.6644, 0.5871], ["Ga", 0.3464, 0.1749, 0.588], ["Ga", 0.5065, 0.5012, 0.5871], ["Ga", 0.6651, 0.829, 0.5884], ["Ga", 0.4981, 0.9925, 0.5915], ["Ga", 0.6774, 0.3347, 0.5908], ["Ga", 0.8377, 0.6633, 0.5892], ["Ga", 0.8397, 0.1663, 0.5929], ["N", 0.1717, 0.6642, 0.575], ["N", 0.3363, 1.0, 0.5765], ["N", 0.1752, 0.1647, 0.5737], ["N", 0.3368, 0.4978, 0.5737], ["N", 0.5031, 0.8346, 0.5743], ["N", 0.5153, 0.3383, 0.5747], ["N", 0.6743, 0.6675, 0.5746], ["N", 0.8399, 0.0001, 0.5782], ["N", 0.6695, 0.1621, 0.5785], ["N", 0.8409, 0.499, 0.5754], ["N", 0.0069, 0.8317, 0.5771], ["N", 0.0033, 0.3288, 0.5762], ["Ga", 0.1669, 0.6664, 0.5344], ["Ga", 0.3337, 0.9996, 0.5353], ["Ga", 0.1676, 0.166, 0.5337], ["Ga", 0.3336, 0.4999, 0.5336], ["Ga", 0.5004, 0.8342, 0.5341], ["Ga", 0.5025, 0.3341, 0.5342], ["Ga", 0.6678, 0.6668, 0.5342], ["Ga", 0.8344, 0.0008, 0.5357], ["Ga", 0.6669, 0.1657, 0.536], ["Ga", 0.8337, 0.4995, 0.5347], ["Ga", 0.0011, 0.833, 0.5353], ["Ga", 0.9996, 0.3323, 0.535], ["N", 0.0, 0.5, 0.521], ["N", 0.1667, 0.8333, 0.521], ["N", 0.0, 0.0, 0.521], ["N", 0.1667, 0.3333, 0.521], ["N", 0.3333, 0.6667, 0.521], ["N", 0.3333, 0.1667, 0.521], ["N", 0.5, 0.5, 0.521], ["N", 0.6667, 0.8333, 0.521], ["N", 0.5, 0.0, 0.521], ["N", 0.6667, 0.3333, 0.521], ["N", 0.8333, 0.6667, 0.521], ["N", 0.8333, 0.1667, 0.521], ["Ga", 0.0, 0.5, 0.4799], ["Ga", 0.1667, 0.8333, 0.4799], ["Ga", 0.0, 0.0, 0.4799], ["Ga", 0.1667, 0.3333, 0.4799], ["Ga", 0.3333, 0.6667, 0.4799], ["Ga", 0.3333, 0.1667, 0.4799], ["Ga", 0.5, 0.5, 0.4799], ["Ga", 0.6667, 0.8333, 0.4799], ["Ga", 0.5, 0.0, 0.4799], ["Ga", 0.6667, 0.3333, 0.4799], ["Ga", 0.8333, 0.6667, 0.4799], ["Ga", 0.8333, 0.1667, 0.4799], ["N", 0.1667, 0.6667, 0.4664], ["N", 0.3333, 1.0, 0.4664], ["N", 0.1667, 0.1667, 0.4664], ["N", 0.3333, 0.5, 0.4664], ["N", 0.5, 0.8333, 0.4664], ["N", 0.5, 0.3333, 0.4664], ["N", 0.6667, 0.6667, 0.4664], ["N", 0.8333, 1.0, 0.4664], ["N", 0.6667, 0.1667, 0.4664], ["N", 0.8333, 0.5, 0.4664], ["N", 0.0, 0.8333, 0.4664], ["N", 1.0, 0.3333, 0.4664], ["Ga", 0.1667, 0.6667, 0.4254], ["Ga", 0.3333, 1.0, 0.4254], ["Ga", 0.1667, 0.1667, 0.4254], ["Ga", 0.3333, 0.5, 0.4254], ["Ga", 0.5, 0.8333, 0.4254], ["Ga", 0.5, 0.3333, 0.4254], ["Ga", 0.6667, 0.6667, 0.4254], ["Ga", 0.8333, 1.0, 0.4254], ["Ga", 0.6667, 0.1667, 0.4254], ["Ga", 0.8333, 0.5, 0.4254], ["Ga", 0.0, 0.8333, 0.4254], ["Ga", 1.0, 0.3333, 0.4254], ["N", 0.0, 0.5, 0.4119], ["N", 0.1667, 0.8333, 0.4119], ["N", 0.0, 0.0, 0.4119], ["N", 0.1667, 0.3333, 0.4119], ["N", 0.3333, 0.6667, 0.4119], ["N", 0.3333, 0.1667, 0.4119], ["N", 0.5, 0.5, 0.4119], ["N", 0.6667, 0.8333, 0.4119], ["N", 0.5, 0.0, 0.4119], ["N", 0.6667, 0.3333, 0.4119], ["N", 0.8333, 0.6667, 0.4119], ["N", 0.8333, 0.1667, 0.4119], ["Ga", 0.0, 0.5, 0.3709], ["Ga", 0.1667, 0.8333, 0.3709], ["Ga", 0.0, 0.0, 0.3709], ["Ga", 0.1667, 0.3333, 0.3709], ["Ga", 0.3333, 0.6667, 0.3709], ["Ga", 0.3333, 0.1667, 0.3709], ["Ga", 0.5, 0.5, 0.3709], ["Ga", 0.6667, 0.8333, 0.3709], ["Ga", 0.5, 0.0, 0.3709], ["Ga", 0.6667, 0.3333, 0.3709], ["Ga", 0.8333, 0.6667, 0.3709], ["Ga", 0.8333, 0.1667, 0.3709], ["N", 0.1667, 0.6667, 0.3574], ["N", 0.3333, 1.0, 0.3574], ["N", 0.1667, 0.1667, 0.3574], ["N", 0.3333, 0.5, 0.3574], ["N", 0.5, 0.8333, 0.3574], ["N", 0.5, 0.3333, 0.3574], ["N", 0.6667, 0.6667, 0.3574], ["N", 0.8333, 1.0, 0.3574], ["N", 0.6667, 0.1667, 0.3574], ["N", 0.8333, 0.5, 0.3574], ["N", 0.0, 0.8333, 0.3574], ["N", 1.0, 0.3333, 0.3574], ["H", 0.3333, 1.0, 0.336], ["H", 0.1667, 0.1667, 0.336], ["H", 0.3333, 0.5, 0.336], ["H", 0.5, 0.8333, 0.336], ["H", 0.6667, 0.6667, 0.336], ["H", 0.6667, 0.1667, 0.336], ["H", 0.8333, 0.5, 0.336], ["H", 0.0, 0.8333, 0.336], ["H", 1.0, 0.3333, 0.336], ["Ga", 0.9958, 0.4992, 0.9985], ["Ga", 0.1661, 0.8322, 0.9994], ["Ga", 0.0008, 0.9998, 0.0023], ["Ga", 0.1648, 0.3297, 0.0001], ["Ga", 0.3295, 0.668, 0.9995], ["Ga", 0.3288, 0.1642, 0.9998], ["Ga", 0.4992, 0.5006, 0.007], ["Ga", 0.6704, 0.8381, 0.9989], ["Ga", 0.5013, 0.9984, 0.9979], ["Ga", 0.6694, 0.3376, 0.998], ["Ga", 0.8337, 0.6626, 0.9984], ["Ga", 0.835, 0.1682, 0.0084], ["N", 0.1621, 0.6637, 0.0137], ["N", 0.3354, 0.0002, 0.0128], ["N", 0.1664, 0.1664, 0.0153], ["N", 0.331, 0.5, 0.013], ["N", 0.5013, 0.8321, 0.0127], ["N", 0.4993, 0.3318, 0.0128], ["N", 0.6679, 0.6686, 0.0128], ["N", 0.8338, 0.0005, 0.0152], ["N", 0.6664, 0.1688, 0.013], ["N", 0.8314, 0.4983, 0.0141], ["N", 0.998, 0.8307, 0.0132], ["N", 0.0023, 0.3362, 0.014], ["Ga", 0.1656, 0.6664, 0.0542], ["Ga", 0.3333, 0.9994, 0.0538], ["Ga", 0.167, 0.1667, 0.0552], ["Ga", 0.3315, 0.5005, 0.055], ["Ga", 0.5002, 0.8334, 0.0538], ["Ga", 0.5, 0.3311, 0.0548], ["Ga", 0.6693, 0.6689, 0.0547], ["Ga", 0.8334, 0.9984, 0.056], ["Ga", 0.6641, 0.1668, 0.0548], ["Ga", 0.8335, 0.4998, 0.0542], ["Ga", 0.0002, 0.8321, 0.0542], ["Ga", 0.0023, 0.3363, 0.0553], ["N", 0.0, 0.5, 0.0679], ["N", 0.1667, 0.8333, 0.0679], ["N", 0.0, 0.0, 0.0679], ["N", 0.1667, 0.3333, 0.0679], ["N", 0.3333, 0.6667, 0.0679], ["N", 0.3333, 0.1667, 0.0679], ["N", 0.5, 0.5, 0.0679], ["N", 0.6667, 0.8333, 0.0679], ["N", 0.5, 0.0, 0.0679], ["N", 0.6667, 0.3333, 0.0679], ["N", 0.8333, 0.6667, 0.0679], ["N", 0.8333, 0.1667, 0.0679], ["Ga", 0.0, 0.5, 0.109], ["Ga", 0.1667, 0.8333, 0.109], ["Ga", 0.0, 0.0, 0.109], ["Ga", 0.1667, 0.3333, 0.109], ["Ga", 0.3333, 0.6667, 0.109], ["Ga", 0.3333, 0.1667, 0.109], ["Ga", 0.5, 0.5, 0.109], ["Ga", 0.6667, 0.8333, 0.109], ["Ga", 0.5, 0.0, 0.109], ["Ga", 0.6667, 0.3333, 0.109], ["Ga", 0.8333, 0.6667, 0.109], ["Ga", 0.8333, 0.1667, 0.109], ["N", 0.1667, 0.6667, 0.1225], ["N", 0.3333, 1.0, 0.1225], ["N", 0.1667, 0.1667, 0.1225], ["N", 0.3333, 0.5, 0.1225], ["N", 0.5, 0.8333, 0.1225], ["N", 0.5, 0.3333, 0.1225], ["N", 0.6667, 0.6667, 0.1225], ["N", 0.8333, 1.0, 0.1225], ["N", 0.6667, 0.1667, 0.1225], ["N", 0.8333, 0.5, 0.1225], ["N", 0.0, 0.8333, 0.1225], ["N", 1.0, 0.3333, 0.1225], ["Ga", 0.1667, 0.6667, 0.1635], ["Ga", 0.3333, 1.0, 0.1635], ["Ga", 0.1667, 0.1667, 0.1635], ["Ga", 0.3333, 0.5, 0.1635], ["Ga", 0.5, 0.8333, 0.1635], ["Ga", 0.5, 0.3333, 0.1635], ["Ga", 0.6667, 0.6667, 0.1635], ["Ga", 0.8333, 1.0, 0.1635], ["Ga", 0.6667, 0.1667, 0.1635], ["Ga", 0.8333, 0.5, 0.1635], ["Ga", 0.0, 0.8333, 0.1635], ["Ga", 1.0, 0.3333, 0.1635], ["N", 0.0, 0.5, 0.177], ["N", 0.1667, 0.8333, 0.177], ["N", 0.0, 0.0, 0.177], ["N", 0.1667, 0.3333, 0.177], ["N", 0.3333, 0.6667, 0.177], ["N", 0.3333, 0.1667, 0.177], ["N", 0.5, 0.5, 0.177], ["N", 0.6667, 0.8333, 0.177], ["N", 0.5, 0.0, 0.177], ["N", 0.6667, 0.3333, 0.177], ["N", 0.8333, 0.6667, 0.177], ["N", 0.8333, 0.1667, 0.177], ["Ga", 0.0, 0.5, 0.2181], ["Ga", 0.1667, 0.8333, 0.2181], ["Ga", 0.0, 0.0, 0.2181], ["Ga", 0.1667, 0.3333, 0.2181], ["Ga", 0.3333, 0.6667, 0.2181], ["Ga", 0.3333, 0.1667, 0.2181], ["Ga", 0.5, 0.5, 0.2181], ["Ga", 0.6667, 0.8333, 0.2181], ["Ga", 0.5, 0.0, 0.2181], ["Ga", 0.6667, 0.3333, 0.2181], ["Ga", 0.8333, 0.6667, 0.2181], ["Ga", 0.8333, 0.1667, 0.2181], ["N", 0.1667, 0.6667, 0.2315], ["N", 0.3333, 1.0, 0.2315], ["N", 0.1667, 0.1667, 0.2315], ["N", 0.3333, 0.5, 0.2315], ["N", 0.5, 0.8333, 0.2315], ["N", 0.5, 0.3333, 0.2315], ["N", 0.6667, 0.6667, 0.2315], ["N", 0.8333, 1.0, 0.2315], ["N", 0.6667, 0.1667, 0.2315], ["N", 0.8333, 0.5, 0.2315], ["N", 0.0, 0.8333, 0.2315], ["N", 1.0, 0.3333, 0.2315], ["H", 0.3333, 1.0, 0.2529], ["H", 0.1667, 0.1667, 0.2529], ["H", 0.3333, 0.5, 0.2529], ["H", 0.5, 0.8333, 0.2529], ["H", 0.6667, 0.6667, 0.2529], ["H", 0.6667, 0.1667, 0.2529], ["H", 0.8333, 0.5, 0.2529], ["H", 0.0, 0.8333, 0.2529], ["H", 1.0, 0.3333, 0.2529], ["Be", 0.5132, 0.2647, 0.873], ["Be", 0.2935, 0.2207, 0.8204], ["O", 0.605, 0.4251, 0.8725], ["Be", 0.5222, 0.4623, 0.7461], ["Be", 0.5391, 0.9173, 0.8146], ["Sr", 0.9333, 0.0456, 0.7931], ["Sr", 0.1989, 0.4725, 0.655], ["O", 0.3566, 0.6701, 0.6257], ["O", 0.3474, 0.6463, 0.8755], ["Sr", 0.7527, 0.6308, 0.7181], ["Sr", 0.8262, 0.8503, 0.6499], ["O", 0.3508, 0.4079, 0.8734], ["O", 0.3502, 0.5149, 0.8018], ["O", 0.5355, 0.1695, 0.8519], ["Sr", 0.2315, 0.2215, 0.7091], ["O", 0.8274, 0.6329, 0.961], ["Be", 0.2482, 0.7057, 0.8857], ["Be", 0.4816, 0.425, 0.8562], ["O", 0.0255, 0.4031, 0.8772], ["Be", 0.4985, 0.6537, 0.6354], ["Sr", 0.3113, 0.6814, 0.7761], ["O", 0.4634, 0.9612, 0.63], ["O", 0.6759, 0.2799, 0.7049], ["O", 0.4524, 0.3388, 0.8285], ["O", 0.8512, 0.1962, 0.6335], ["O", 0.3087, 0.6675, 0.9618], ["Be", 0.4421, 0.588, 0.7325], ["Be", 0.2953, 0.4057, 0.779], ["O", 0.2078, 0.1684, 0.8482], ["O", 0.384, 0.1974, 0.8927], ["Be", 0.1565, 0.4458, 0.7298], ["Be", 0.7973, 0.086, 0.8463], ["O", 0.4041, 0.8035, 0.8309], ["O", 0.4073, 0.3141, 0.7608], ["O", 0.0064, 0.0167, 0.9637], ["Sr", 0.824, 0.3687, 0.7562], ["O", 0.5735, 0.6938, 0.8447], ["O", 0.383, 0.2207, 0.6252], ["O", 0.0434, 0.023, 0.6285], ["O", 0.7689, 0.5179, 0.6743], ["Be", 0.0675, 0.1229, 0.8613], ["Be", 0.5482, 0.2953, 0.7657], ["O", 0.9914, 0.7937, 0.7389], ["O", 0.5918, 0.2454, 0.7956], ["Be", 0.9358, 0.1836, 0.7392], ["O", 0.5164, 0.9573, 0.7854], ["O", 0.1703, 0.5346, 0.7036], ["Sr", 0.1221, 0.4374, 0.9273], ["Be", 0.086, 0.1691, 0.6407], ["O", 0.4308, 0.717, 0.7183], ["O", 0.1953, 0.8045, 0.629], ["Sr", 0.588, 0.4602, 0.923], ["O", 0.6775, 0.3515, 0.9597], ["Be", 0.9047, 0.0271, 0.7017], ["Be", 0.7952, 0.4122, 0.6915], ["O", 0.2132, 0.7788, 0.7231], ["O", 0.8351, 0.5072, 0.9151], ["Sr", 0.6271, 0.1249, 0.6618], ["Sr", 0.1761, 0.4118, 0.8382], ["Sr", 0.8656, 0.4851, 0.8627], ["O", 0.95, 0.1231, 0.8454], ["Be", 0.835, 0.4924, 0.9487], ["O", 0.1601, 0.9642, 0.6985], ["O", 0.0497, 0.6114, 0.7666], ["O", 0.1743, 0.8244, 0.961], ["Sr", 0.2894, 0.9941, 0.8589], ["O", 0.1485, 0.2967, 0.9626], ["O", 0.4792, 0.5033, 0.6249], ["O", 0.1919, 0.3038, 0.6247], ["O", 0.813, 0.8074, 0.8153], ["O", 0.9019, 0.6144, 0.8147], ["Be", 0.9994, 0.4385, 0.7045], ["O", 0.4535, 0.5723, 0.9189], ["Be", 0.4584, 0.4889, 0.6826], ["Be", 0.2312, 0.734, 0.9481], ["Be", 0.7504, 0.5017, 0.6425], ["O", 0.293, 0.1622, 0.9622], ["Sr", 0.5201, 0.8082, 0.928], ["Be", 0.2146, 0.996, 0.7933], ["O", 0.0114, 0.4871, 0.6278], ["O", 0.5531, 0.6218, 0.756], ["O", 0.7149, 0.8686, 0.9619], ["Be", 0.0266, 0.6146, 0.7985], ["Be", 0.5441, 0.105, 0.7793], ["O", 0.9178, 0.1851, 0.9121], ["Be", 0.9203, 0.7588, 0.8102], ["Be", 0.4995, 0.2212, 0.8216], ["O", 0.4795, 0.482, 0.7144], ["O", 0.727, 0.3575, 0.6301], ["O", 0.043, 0.1854, 0.6711], ["O", 0.4986, 0.6367, 0.6701], ["Be", 0.7, 0.8197, 0.8319], ["O", 0.426, 0.0437, 0.7013], ["O", 0.3373, 0.7616, 0.6738], ["O", 0.9643, 0.4725, 0.9607], ["O", 0.7915, 0.0645, 0.6899], ["Sr", 0.9838, 0.7599, 0.9243], ["Be", 0.2735, 0.1907, 0.771], ["Be", 0.0508, 0.6744, 0.7363], ["O", 0.2036, 0.24, 0.7933], ["O", 0.2114, 0.0372, 0.7618], ["Be", 0.3456, 0.801, 0.6388], ["Be", 0.152, 0.1604, 0.9587], ["Be", 0.2759, 0.7018, 0.7059], ["Sr", 0.7231, 0.1875, 0.9336], ["O", 0.6551, 0.4501, 0.7557], ["Be", 0.9178, 0.2523, 0.883], ["O", 0.1101, 0.1364, 0.8932], ["Sr", 0.2744, 0.0247, 0.6516], ["Be", 0.9047, 0.1924, 0.67], ["Be", 0.8788, 0.3551, 0.6391], ["O", 0.8817, 0.8734, 0.6984], ["Sr", 0.36, 0.0327, 0.9318], ["O", 0.7706, 0.1806, 0.8663], ["O", 0.9358, 0.5362, 0.7145], ["Be", 0.9655, 0.076, 0.908], ["Be", 0.3667, 0.3472, 0.636], ["Sr", 0.0274, 0.6582, 0.6626], ["O", 0.3295, 0.0919, 0.8123], ["O", 0.8336, 0.6478, 0.6281], ["O", 0.8231, 0.1337, 0.7618], ["O", 0.5417, 0.0391, 0.899], ["Be", 0.8597, 0.9311, 0.948], ["O", 0.8839, 0.921, 0.917], ["O", 0.5235, 0.0082, 0.9603], ["O", 0.2346, 0.7392, 0.9161], ["O", 0.0011, 0.3367, 0.7293], ["O", 0.6877, 0.9599, 0.8285], ["O", 0.1792, 0.7481, 0.8629], ["O", 0.0631, 0.873, 0.7958], ["Be", 0.2731, 0.9308, 0.7103], ["O", 0.2721, 0.4613, 0.7487], ["Be", 0.271, 0.236, 0.8806], ["Be", 0.3937, 0.5446, 0.8902], ["Be", 0.6113, 0.114, 0.872], ["Sr", 0.6016, 0.5628, 0.801], ["Be", 0.2355, 0.7174, 0.836], ["Be", 0.4444, 0.7197, 0.6851], ["Be", 0.0161, 0.895, 0.7127], ["Be", 0.0773, 0.8885, 0.7622], ["O", 0.9942, 0.0905, 0.7296], ["Sr", 0.6198, 0.9706, 0.7346], ["O", 0.3528, 0.3539, 0.669], ["O", 0.1408, 0.6039, 0.8162], ["O", 0.9102, 0.3588, 0.6755], ["O", 0.5433, 0.1588, 0.7495], ["Be", 0.5393, 0.1721, 0.7173], ["O", 0.6304, 0.7946, 0.6257], ["Be", 0.4496, 0.7143, 0.8495]]}, "structure_after_r2scan": {"lattice_angstrom": [[9.567, 5.524, 0.0], [-9.567, 5.524, 0.0], [0.0, 0.0, 47.644]], "sites_fractional": [["Ga", 0.0041, 0.5, 0.5884], ["Ga", 0.1689, 0.8279, 0.59], ["Ga", 0.0094, 0.002, 0.5891], ["Ga", 0.1677, 0.3278, 0.5871], ["Ga", 0.3344, 0.6642, 0.587], ["Ga", 0.3418, 0.1744, 0.588], ["Ga", 0.5007, 0.5005, 0.5875], ["Ga", 0.6597, 0.8276, 0.5882], ["Ga", 0.4934, 0.9922, 0.5914], ["Ga", 0.6736, 0.3364, 0.5907], ["Ga", 0.8336, 0.6628, 0.5884], ["Ga", 0.8343, 0.1666, 0.5924], ["N", 0.168, 0.6648, 0.5746], ["N", 0.3325, 0.0002, 0.5763], ["N", 0.1711, 0.1646, 0.5738], ["N", 0.3314, 0.4967, 0.574], ["N", 0.4986, 0.8342, 0.5742], ["N", 0.5109, 0.3386, 0.5749], ["N", 0.6689, 0.6658, 0.5746], ["N", 0.8351, 0.9994, 0.5781], ["N", 0.6649, 0.163, 0.5784], ["N", 0.837, 0.4986, 0.575], ["N", 0.0027, 0.8314, 0.5765], ["N", 0.9989, 0.3286, 0.5759], ["Ga", 0.1666, 0.6665, 0.5342], ["Ga", 0.3333, 0.9998, 0.5352], ["Ga", 0.1673, 0.1662, 0.5338], ["Ga", 0.3329, 0.4996, 0.5338], ["Ga", 0.4999, 0.8342, 0.5341], ["Ga", 0.5022, 0.3344, 0.5344], ["Ga", 0.6671, 0.6665, 0.5342], ["Ga", 0.8337, 0.0007, 0.5357], ["Ga", 0.6661, 0.1659, 0.536], ["Ga", 0.8333, 0.4995, 0.5345], ["Ga", 0.0007, 0.8331, 0.5351], ["Ga", 0.9993, 0.3324, 0.5349], ["N", 0.0, 0.5, 0.521], ["N", 0.1667, 0.8333, 0.521], ["N", 0.0, 0.0, 0.521], ["N", 0.1667, 0.3333, 0.521], ["N", 0.3333, 0.6667, 0.521], ["N", 0.3333, 0.1667, 0.521], ["N", 0.5, 0.5, 0.521], ["N", 0.6667, 0.8333, 0.521], ["N", 0.5, 0.0, 0.521], ["N", 0.6667, 0.3333, 0.521], ["N", 0.8333, 0.6667, 0.521], ["N", 0.8333, 0.1667, 0.521], ["Ga", 0.0, 0.5, 0.4799], ["Ga", 0.1667, 0.8333, 0.4799], ["Ga", 0.0, 0.0, 0.4799], ["Ga", 0.1667, 0.3333, 0.4799], ["Ga", 0.3333, 0.6667, 0.4799], ["Ga", 0.3333, 0.1667, 0.4799], ["Ga", 0.5, 0.5, 0.4799], ["Ga", 0.6667, 0.8333, 0.4799], ["Ga", 0.5, 0.0, 0.4799], ["Ga", 0.6667, 0.3333, 0.4799], ["Ga", 0.8333, 0.6667, 0.4799], ["Ga", 0.8333, 0.1667, 0.4799], ["N", 0.1667, 0.6667, 0.4664], ["N", 0.3333, 1.0, 0.4664], ["N", 0.1667, 0.1667, 0.4664], ["N", 0.3333, 0.5, 0.4664], ["N", 0.5, 0.8333, 0.4664], ["N", 0.5, 0.3333, 0.4664], ["N", 0.6667, 0.6667, 0.4664], ["N", 0.8333, 1.0, 0.4664], ["N", 0.6667, 0.1667, 0.4664], ["N", 0.8333, 0.5, 0.4664], ["N", 0.0, 0.8333, 0.4664], ["N", 1.0, 0.3333, 0.4664], ["Ga", 0.1667, 0.6667, 0.4254], ["Ga", 0.3333, 1.0, 0.4254], ["Ga", 0.1667, 0.1667, 0.4254], ["Ga", 0.3333, 0.5, 0.4254], ["Ga", 0.5, 0.8333, 0.4254], ["Ga", 0.5, 0.3333, 0.4254], ["Ga", 0.6667, 0.6667, 0.4254], ["Ga", 0.8333, 1.0, 0.4254], ["Ga", 0.6667, 0.1667, 0.4254], ["Ga", 0.8333, 0.5, 0.4254], ["Ga", 0.0, 0.8333, 0.4254], ["Ga", 1.0, 0.3333, 0.4254], ["N", 0.0, 0.5, 0.4119], ["N", 0.1667, 0.8333, 0.4119], ["N", 0.0, 0.0, 0.4119], ["N", 0.1667, 0.3333, 0.4119], ["N", 0.3333, 0.6667, 0.4119], ["N", 0.3333, 0.1667, 0.4119], ["N", 0.5, 0.5, 0.4119], ["N", 0.6667, 0.8333, 0.4119], ["N", 0.5, 0.0, 0.4119], ["N", 0.6667, 0.3333, 0.4119], ["N", 0.8333, 0.6667, 0.4119], ["N", 0.8333, 0.1667, 0.4119], ["Ga", 0.0, 0.5, 0.3709], ["Ga", 0.1667, 0.8333, 0.3709], ["Ga", 0.0, 0.0, 0.3709], ["Ga", 0.1667, 0.3333, 0.3709], ["Ga", 0.3333, 0.6667, 0.3709], ["Ga", 0.3333, 0.1667, 0.3709], ["Ga", 0.5, 0.5, 0.3709], ["Ga", 0.6667, 0.8333, 0.3709], ["Ga", 0.5, 0.0, 0.3709], ["Ga", 0.6667, 0.3333, 0.3709], ["Ga", 0.8333, 0.6667, 0.3709], ["Ga", 0.8333, 0.1667, 0.3709], ["N", 0.1667, 0.6667, 0.3574], ["N", 0.3333, 1.0, 0.3574], ["N", 0.1667, 0.1667, 0.3574], ["N", 0.3333, 0.5, 0.3574], ["N", 0.5, 0.8333, 0.3574], ["N", 0.5, 0.3333, 0.3574], ["N", 0.6667, 0.6667, 0.3574], ["N", 0.8333, 1.0, 0.3574], ["N", 0.6667, 0.1667, 0.3574], ["N", 0.8333, 0.5, 0.3574], ["N", 0.0, 0.8333, 0.3574], ["N", 1.0, 0.3333, 0.3574], ["H", 0.3333, 1.0, 0.336], ["H", 0.1667, 0.1667, 0.336], ["H", 0.3333, 0.5, 0.336], ["H", 0.5, 0.8333, 0.336], ["H", 0.6667, 0.6667, 0.336], ["H", 0.6667, 0.1667, 0.336], ["H", 0.8333, 0.5, 0.336], ["H", 0.0, 0.8333, 0.336], ["H", 1.0, 0.3333, 0.336], ["Ga", 0.993, 0.4996, 0.9978], ["Ga", 0.1652, 0.8329, 0.9988], ["Ga", 0.9982, 0.9992, 0.0017], ["Ga", 0.1624, 0.3301, 0.9994], ["Ga", 0.3275, 0.6682, 0.9991], ["Ga", 0.3263, 0.1642, 0.9993], ["Ga", 0.4981, 0.5005, 0.0071], ["Ga", 0.6673, 0.8369, 0.9997], ["Ga", 0.5005, 0.9997, 0.9966], ["Ga", 0.6679, 0.3428, 0.9981], ["Ga", 0.8346, 0.6662, 0.999], ["Ga", 0.8342, 0.169, 0.008], ["N", 0.1603, 0.6641, 0.0133], ["N", 0.3349, 0.0011, 0.0123], ["N", 0.1636, 0.1666, 0.0149], ["N", 0.3295, 0.5001, 0.0127], ["N", 0.4988, 0.8334, 0.0126], ["N", 0.4961, 0.3312, 0.013], ["N", 0.6668, 0.6684, 0.0133], ["N", 0.8326, 0.001, 0.015], ["N", 0.6657, 0.1709, 0.0122], ["N", 0.8313, 0.5008, 0.0143], ["N", 0.9994, 0.8336, 0.0134], ["N", 0.0011, 0.3376, 0.0137], ["Ga", 0.165, 0.6664, 0.0538], ["Ga", 0.3332, 0.9995, 0.0534], ["Ga", 0.1667, 0.1667, 0.0548], ["Ga", 0.331, 0.5004, 0.0548], ["Ga", 0.4995, 0.8337, 0.0536], ["Ga", 0.4995, 0.3309, 0.0548], ["Ga", 0.6691, 0.6686, 0.0549], ["Ga", 0.8336, 0.9987, 0.0558], ["Ga", 0.6637, 0.1669, 0.0544], ["Ga", 0.8337, 0.5002, 0.0542], ["Ga", 0.0006, 0.8328, 0.0542], ["Ga", 0.0023, 0.3367, 0.055], ["N", 0.0, 0.5, 0.0679], ["N", 0.1667, 0.8333, 0.0679], ["N", 0.0, 0.0, 0.0679], ["N", 0.1667, 0.3333, 0.0679], ["N", 0.3333, 0.6667, 0.0679], ["N", 0.3333, 0.1667, 0.0679], ["N", 0.5, 0.5, 0.0679], ["N", 0.6667, 0.8333, 0.0679], ["N", 0.5, 0.0, 0.0679], ["N", 0.6667, 0.3333, 0.0679], ["N", 0.8333, 0.6667, 0.0679], ["N", 0.8333, 0.1667, 0.0679], ["Ga", 0.0, 0.5, 0.109], ["Ga", 0.1667, 0.8333, 0.109], ["Ga", 0.0, 0.0, 0.109], ["Ga", 0.1667, 0.3333, 0.109], ["Ga", 0.3333, 0.6667, 0.109], ["Ga", 0.3333, 0.1667, 0.109], ["Ga", 0.5, 0.5, 0.109], ["Ga", 0.6667, 0.8333, 0.109], ["Ga", 0.5, 0.0, 0.109], ["Ga", 0.6667, 0.3333, 0.109], ["Ga", 0.8333, 0.6667, 0.109], ["Ga", 0.8333, 0.1667, 0.109], ["N", 0.1667, 0.6667, 0.1225], ["N", 0.3333, 1.0, 0.1225], ["N", 0.1667, 0.1667, 0.1225], ["N", 0.3333, 0.5, 0.1225], ["N", 0.5, 0.8333, 0.1225], ["N", 0.5, 0.3333, 0.1225], ["N", 0.6667, 0.6667, 0.1225], ["N", 0.8333, 1.0, 0.1225], ["N", 0.6667, 0.1667, 0.1225], ["N", 0.8333, 0.5, 0.1225], ["N", 0.0, 0.8333, 0.1225], ["N", 1.0, 0.3333, 0.1225], ["Ga", 0.1667, 0.6667, 0.1635], ["Ga", 0.3333, 1.0, 0.1635], ["Ga", 0.1667, 0.1667, 0.1635], ["Ga", 0.3333, 0.5, 0.1635], ["Ga", 0.5, 0.8333, 0.1635], ["Ga", 0.5, 0.3333, 0.1635], ["Ga", 0.6667, 0.6667, 0.1635], ["Ga", 0.8333, 1.0, 0.1635], ["Ga", 0.6667, 0.1667, 0.1635], ["Ga", 0.8333, 0.5, 0.1635], ["Ga", 0.0, 0.8333, 0.1635], ["Ga", 1.0, 0.3333, 0.1635], ["N", 0.0, 0.5, 0.177], ["N", 0.1667, 0.8333, 0.177], ["N", 0.0, 0.0, 0.177], ["N", 0.1667, 0.3333, 0.177], ["N", 0.3333, 0.6667, 0.177], ["N", 0.3333, 0.1667, 0.177], ["N", 0.5, 0.5, 0.177], ["N", 0.6667, 0.8333, 0.177], ["N", 0.5, 0.0, 0.177], ["N", 0.6667, 0.3333, 0.177], ["N", 0.8333, 0.6667, 0.177], ["N", 0.8333, 0.1667, 0.177], ["Ga", 0.0, 0.5, 0.2181], ["Ga", 0.1667, 0.8333, 0.2181], ["Ga", 0.0, 0.0, 0.2181], ["Ga", 0.1667, 0.3333, 0.2181], ["Ga", 0.3333, 0.6667, 0.2181], ["Ga", 0.3333, 0.1667, 0.2181], ["Ga", 0.5, 0.5, 0.2181], ["Ga", 0.6667, 0.8333, 0.2181], ["Ga", 0.5, 0.0, 0.2181], ["Ga", 0.6667, 0.3333, 0.2181], ["Ga", 0.8333, 0.6667, 0.2181], ["Ga", 0.8333, 0.1667, 0.2181], ["N", 0.1667, 0.6667, 0.2315], ["N", 0.3333, 1.0, 0.2315], ["N", 0.1667, 0.1667, 0.2315], ["N", 0.3333, 0.5, 0.2315], ["N", 0.5, 0.8333, 0.2315], ["N", 0.5, 0.3333, 0.2315], ["N", 0.6667, 0.6667, 0.2315], ["N", 0.8333, 1.0, 0.2315], ["N", 0.6667, 0.1667, 0.2315], ["N", 0.8333, 0.5, 0.2315], ["N", 0.0, 0.8333, 0.2315], ["N", 1.0, 0.3333, 0.2315], ["H", 0.3333, 1.0, 0.2529], ["H", 0.1667, 0.1667, 0.2529], ["H", 0.3333, 0.5, 0.2529], ["H", 0.5, 0.8333, 0.2529], ["H", 0.6667, 0.6667, 0.2529], ["H", 0.6667, 0.1667, 0.2529], ["H", 0.8333, 0.5, 0.2529], ["H", 0.0, 0.8333, 0.2529], ["H", 1.0, 0.3333, 0.2529], ["Be", 0.4801, 0.2251, 0.8802], ["Be", 0.274, 0.2321, 0.8178], ["O", 0.5634, 0.392, 0.8762], ["Be", 0.4976, 0.4595, 0.7459], ["Be", 0.508, 0.9246, 0.8146], ["Sr", 0.9255, 0.0585, 0.7869], ["Sr", 0.1849, 0.4719, 0.6552], ["O", 0.3455, 0.67, 0.6256], ["O", 0.3227, 0.6373, 0.8728], ["Sr", 0.7201, 0.6501, 0.7193], ["Sr", 0.815, 0.8452, 0.6499], ["O", 0.3166, 0.3904, 0.8731], ["O", 0.3207, 0.5299, 0.8026], ["O", 0.4985, 0.1548, 0.8484], ["Sr", 0.2198, 0.2188, 0.7109], ["O", 0.8396, 0.6518, 0.9615], ["Be", 0.2438, 0.7135, 0.8857], ["Be", 0.4468, 0.39, 0.8585], ["O", 0.0092, 0.4054, 0.8796], ["Be", 0.4851, 0.6523, 0.6356], ["Sr", 0.2806, 0.695, 0.7762], ["O", 0.4549, 0.9612, 0.6297], ["O", 0.6483, 0.2902, 0.7023], ["O", 0.4318, 0.3427, 0.8276], ["O", 0.8388, 0.1969, 0.6323], ["O", 0.3076, 0.6672, 0.9613], ["Be", 0.4129, 0.5869, 0.7337], ["Be", 0.2631, 0.4216, 0.7798], ["O", 0.176, 0.1638, 0.8436], ["O", 0.3197, 0.1543, 0.8893], ["Be", 0.1309, 0.4509, 0.7295], ["Be", 0.7791, 0.105, 0.84], ["O", 0.3724, 0.8074, 0.8311], ["O", 0.3888, 0.3028, 0.7569], ["O", 0.9993, 0.012, 0.9627], ["Sr", 0.8034, 0.3725, 0.7567], ["O", 0.5586, 0.712, 0.8424], ["O", 0.3717, 0.2193, 0.6252], ["O", 0.0336, 0.0172, 0.6281], ["O", 0.7439, 0.535, 0.6743], ["Be", 0.032, 0.1209, 0.8547], ["Be", 0.5312, 0.2985, 0.7639], ["O", 0.9647, 0.7912, 0.7376], ["O", 0.5745, 0.2517, 0.7942], ["Be", 0.9085, 0.1874, 0.7367], ["O", 0.4806, 0.9578, 0.785], ["O", 0.1465, 0.538, 0.7029], ["Sr", 0.121, 0.4403, 0.9265], ["Be", 0.0692, 0.1603, 0.6412], ["O", 0.4088, 0.718, 0.7183], ["O", 0.1855, 0.8059, 0.6285], ["Sr", 0.5919, 0.4781, 0.9225], ["O", 0.6735, 0.3733, 0.9604], ["Be", 0.8975, 0.044, 0.6989], ["Be", 0.7617, 0.4363, 0.6947], ["O", 0.1905, 0.7787, 0.7236], ["O", 0.8396, 0.5326, 0.9153], ["Sr", 0.616, 0.1378, 0.6609], ["Sr", 0.148, 0.4092, 0.8378], ["Sr", 0.8682, 0.5054, 0.8633], ["O", 0.9305, 0.14, 0.837], ["Be", 0.8374, 0.5116, 0.9488], ["O", 0.1373, 0.96, 0.6976], ["O", 0.0196, 0.6126, 0.7666], ["O", 0.1759, 0.8273, 0.9605], ["Sr", 0.2517, 0.9869, 0.851], ["O", 0.1372, 0.2928, 0.9619], ["O", 0.4663, 0.5003, 0.6252], ["O", 0.1737, 0.2977, 0.6253], ["O", 0.7968, 0.8259, 0.8126], ["O", 0.868, 0.6188, 0.8146], ["Be", 0.9726, 0.4358, 0.7028], ["O", 0.4382, 0.5706, 0.9158], ["Be", 0.4379, 0.4873, 0.6829], ["Be", 0.2437, 0.7477, 0.9476], ["Be", 0.734, 0.5063, 0.6425], ["O", 0.2857, 0.1618, 0.9619], ["Sr", 0.5217, 0.8026, 0.928], ["Be", 0.1885, 0.9978, 0.7902], ["O", 0.0038, 0.4892, 0.6269], ["O", 0.5258, 0.618, 0.7568], ["O", 0.7061, 0.8607, 0.9627], ["Be", 0.9947, 0.6196, 0.7987], ["Be", 0.5258, 0.11, 0.7783], ["O", 0.8728, 0.1663, 0.9089], ["Be", 0.8955, 0.7662, 0.8094], ["Be", 0.4811, 0.2278, 0.8202], ["O", 0.4519, 0.4838, 0.7148], ["O", 0.719, 0.3641, 0.6303], ["O", 0.0141, 0.1639, 0.6713], ["O", 0.4777, 0.6352, 0.6702], ["Be", 0.6817, 0.8382, 0.8289], ["O", 0.4035, 0.0452, 0.7013], ["O", 0.3189, 0.7629, 0.6736], ["O", 0.9546, 0.469, 0.9601], ["O", 0.7725, 0.0755, 0.6902], ["Sr", 0.9883, 0.7805, 0.9239], ["Be", 0.2598, 0.1954, 0.7715], ["Be", 0.0223, 0.6731, 0.7357], ["O", 0.1918, 0.2608, 0.7911], ["O", 0.1698, 0.0393, 0.7601], ["Be", 0.3339, 0.8018, 0.6386], ["Be", 0.1439, 0.1578, 0.9585], ["Be", 0.255, 0.7031, 0.706], ["Sr", 0.7234, 0.2126, 0.936], ["O", 0.6361, 0.4549, 0.7542], ["Be", 0.8921, 0.2561, 0.8822], ["O", 0.0599, 0.123, 0.8868], ["Sr", 0.2633, 0.0235, 0.6521], ["Be", 0.8878, 0.1953, 0.6692], ["Be", 0.8722, 0.3575, 0.6389], ["O", 0.8621, 0.8825, 0.6981], ["Sr", 0.3549, 0.0393, 0.9301], ["O", 0.7623, 0.204, 0.8607], ["O", 0.9072, 0.5343, 0.713], ["Be", 0.9265, 0.0631, 0.9047], ["Be", 0.3541, 0.3443, 0.6366], ["Sr", 0.0124, 0.6576, 0.6614], ["O", 0.3072, 0.1091, 0.806], ["O", 0.8265, 0.6484, 0.6271], ["O", 0.7965, 0.1361, 0.7598], ["O", 0.5601, 0.1568, 0.8983], ["Be", 0.8487, 0.9271, 0.948], ["O", 0.8577, 0.913, 0.9166], ["O", 0.5222, 0.0108, 0.9588], ["O", 0.2672, 0.7692, 0.9158], ["O", 0.976, 0.3424, 0.7287], ["O", 0.6604, 0.9716, 0.8262], ["O", 0.1539, 0.7449, 0.8657], ["O", 0.0461, 0.8664, 0.7951], ["Be", 0.2506, 0.9299, 0.7102], ["O", 0.2472, 0.4722, 0.7491], ["Be", 0.2257, 0.214, 0.8777], ["Be", 0.3716, 0.5359, 0.8875], ["Be", 0.6116, 0.1581, 0.8679], ["Sr", 0.5789, 0.5687, 0.8021], ["Be", 0.2055, 0.7123, 0.8378], ["Be", 0.4249, 0.7203, 0.6853], ["Be", 0.9933, 0.8944, 0.7116], ["Be", 0.0494, 0.8836, 0.7612], ["O", 0.9775, 0.1021, 0.7288], ["Sr", 0.5962, 0.9749, 0.7325], ["O", 0.3344, 0.3501, 0.6693], ["O", 0.1039, 0.6057, 0.8176], ["O", 0.9064, 0.3569, 0.6733], ["O", 0.5327, 0.1634, 0.7481], ["Be", 0.5189, 0.1769, 0.7163], ["O", 0.62, 0.789, 0.6252], ["Be", 0.4251, 0.714, 0.8468]]}, "definitions": "The barrier for holes is the channel's valence edge less the insulator's, and that for electrons is the insulator's conduction edge less the channel's. By our own rule, the glass's valence edge passes over one filled level for every 20 anions, which in oxides usually puts it 0.2 to 0.7 eV under the highest, and with nitrogen can put it further. Its conduction edge passes over up to as many empty levels that are spread over fewer than ten atoms.", "run_times": ["r²SCAN and HSE06 on the channel's crystal (4 atoms): 11 s on 16 vCPUs (Intel Xeon).", "melt, quench and vibrations of the glass with PET-MAD, 6 runs (132 atoms): 1,200 to 2,584 s each on 4 vCPUs (AMD EPYC, Intel Xeon).", "r²SCAN relaxation of the glass in the DFT code, 6 runs (132 atoms): 157 to 358 s each on 16 vCPUs (AMD EPYC, Intel Xeon).", "levels of the glass in the DFT code, once with HSE06 and twice with dielectric-dependent PBE0, 6 runs (132 atoms): 187 to 289 s each on 16 vCPUs (AMD EPYC, Intel Xeon).", "melt and quench of the insulator on the channel with PET-MAD, 10 runs (317 atoms): 749 to 1,668 s each on 16 vCPUs (AMD EPYC, Intel Xeon).", "r²SCAN relaxation of the stack in the DFT code, 10 runs (407 atoms): 476 to 1,625 s each on 16 vCPUs (AMD EPYC, Intel Xeon)."]}